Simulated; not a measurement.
{"formula": "MnGeON", "space_group": "P4/nmm", "property": "vacancy", "of": {"defect": "O vacancy", "charge": 0}, "method": {"name": "r²SCAN+rVV10 supercell, relaxed in a fixed cell", "program": "dft", "known_error": "In 25 pure metals the vacancy's energy was 0.3 eV from the measured one on average and up to 1.1 eV off, and O's in twelve oxides 0.8 eV and up to 1.9; no alloy or metallic compound was checked, and of magnetic compounds only two oxides, whose O vacancies were 0.3 and 0.9 eV too high."}, "notes": ["The remaining notes are on the crystal's structure and ground state.", "r²SCAN+rVV10 can give a metal moments that are too large, or that the real one lacks, and can choose the wrong order."], "caution": "Some of these results are doubtful; see the notes after them.", "structure": {"origin_choice": 2, "cell": {"a": 3.658, "c": 8.146}, "sites": [["Mn", "2a", 0.75, 0.25, 0], ["Ge", "2c", 0.25, 0.25, 0.3772], ["O", "2b", 0.75, 0.25, 0.5], ["N", "2c", 0.25, 0.25, 0.9292]], "relaxed_in": "r²SCAN+rVV10", "starting_structure": "a calculated one from the Open Quantum Materials Database"}, "values": {"formation_energy_with_its_atom_put_in_its_element_eV": null, "element_as": null, "change_of_net_moment_muB": null}, "ground_state": {"method": "r²SCAN+rVV10", "program": "dft", "energy_above_hull_meV_per_atom": 349, "magnetic_order": "antiferromagnetic"}, "notes_on_the_results": {"notes": ["Another defect let the crystal relax to a form that is 36 meV per atom lower, so the crystal is unstable at 0 K, and these numbers are for the undistorted form.", "Its energy isn't settled. It seems to shift the Fermi level of so small a supercell, which can make its energy far too high. In a supercell of 64 atoms that repeats every 10.3 Å, the calculation gave 4.28 eV for the vacancy, against O₂ molecules. The cell's net moment changed by 0.35 μB. A lone vacancy's energy in this crystal may be very different, so nothing here counts as a value. A learned potential (PET-OMat) finds the crystal itself ready to distort, which may be its own error, so DFT started from the undistorted crystal. Other minima weren't looked for, and one may be lower.", "The remaining notes are on the crystal's structure and ground state.", "Another structure of this formula, one from OQMD in space group Pmc2_1, lies 8 meV per atom below the crystal.", "The ground state's bands, in r²SCAN+rVV10, touch or overlap only slightly, and that functional can close a real gap."]}, "run_times": {"this_property": ["The learned potential PET-OMat, relaxations of a supercell with a vacancy (63 atoms, 1 defect position): 30 s on 16 vCPUs (AMD EPYC).", "r²SCAN+rVV10 relaxation in a fixed cell, 2 runs (16 k-points, spin-polarised, 6 steps): 41 s (64 atoms) and 49 s (63 atoms) on 16 vCPUs (AMD EPYC).", "r²SCAN+rVV10 single point, 2 runs (spin-polarised): 15 s (8 atoms, 1,600 k-points) and 2.5 min (63 atoms, 200 k-points) on 16 vCPUs (AMD EPYC).", "r²SCAN+rVV10 single point (8 atoms, 128 k-points, spin-polarised): 11 s on 4 vCPUs (AMD EPYC).", "Together these used 76 vCPU-minutes.", "Its runs, timed or not, include those on the perfect crystal, but not any shared ones behind its element's energy."]}}